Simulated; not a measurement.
{"formula": "GaAl3N4", "space_group": "Pm", "property": "electronic permittivity and Born charges", "method": {"name": "HSE06 perturbation theory, with the ions held, on the structure from r²SCAN", "program": "dft", "known_error": "In our tests of HSE06 on 19 crystals without moments, the electronic permittivity was typically 2% from the measured one, and at worst 35% too low."}, "notes": ["The indices and the reflectance, at normal incidence, hold well below the gap and above the vibrations, and the polarisability is by Clausius and Mossotti's relation. A single permittivity is a mean over directions, and the single index and the reflectance follow from the mean electronic permittivity. The principal indices are listed lowest first, and the birefringence is their spread.", "Tensors have x along a and y in the plane of a and b, and a Born tensor is that of the atom at its site's listed position, with a row for each direction of the field. An element's sites are numbered in the structure's order.", "The structure's stability wasn't tested in HSE06.", "The remaining notes are on the crystal's structure and ground state.", "The gap in r²SCAN is typically 20 to 30% too narrow, by our tests."], "values": {"electronic_permittivity": 4.38, "refractive_index": 2.09, "principal_refractive_indices": [2.08, 2.08, 2.116], "birefringence": 0.037, "reflectance_below_the_gap": 0.125, "electronic_polarisability_Å3_per_formula_unit": 10.8, "electronic_permittivity_tensor": [[4.48, 0, 0], [0, 4.32, 0], [0, 0, 4.33]], "born_charges_e": [{"site": "Ga", "mean": 2.62, "tensor": [[2.69, 0, -0.01], [0, 2.63, 0], [-0.01, 0, 2.53]]}, {"site": "Al1", "mean": 2.6, "tensor": [[2.74, 0, 0.14], [0, 2.55, 0], [-0.09, 0, 2.51]]}, {"site": "Al2", "mean": 2.62, "tensor": [[2.77, 0, -0.14], [0, 2.52, 0], [0.09, 0, 2.56]]}, {"site": "Al3", "mean": 2.59, "tensor": [[2.59, 0, 0.02], [0, 2.53, 0], [0.02, 0, 2.65]]}, {"site": "N1", "mean": -2.57, "tensor": [[-2.73, 0, 0.02], [0, -2.5, 0], [0, 0, -2.49]]}, {"site": "N2", "mean": -2.6, "tensor": [[-2.69, 0, 0], [0, -2.5, 0], [0.04, 0, -2.62]]}, {"site": "N3", "mean": -2.59, "tensor": [[-2.68, 0, -0.02], [0, -2.53, 0], [0, 0, -2.55]]}, {"site": "N4", "mean": -2.65, "tensor": [[-2.69, 0, 0], [0, -2.68, 0], [-0.04, 0, -2.59]]}]}, "structure": {"cell": {"a": 5.038, "b": 3.125, "c": 5.41, "beta": 90.04}, "sites": [["Ga", "1a", 0, 0, 0], ["Al", "1a", 0.4985, 0, 0.3346], ["Al", "1b", 0.4988, 0.5, 0.8313], ["Al", "1b", 0.9993, 0.5, 0.4989], ["N", "1a", 0.3889, 0, 0.9999], ["N", "1a", 0.8762, 0, 0.3403], ["N", "1b", 0.3769, 0.5, 0.4991], ["N", "1b", 0.8742, 0.5, 0.8255]], "relaxed_in": "r²SCAN", "starting_structure": "a calculated one from the Materials Project"}, "ground_state": {"method": "r²SCAN", "program": "dft", "energy_above_hull_meV_per_atom": 4, "magnetic_order": "none"}, "run_times": {"this_property": ["HSE06 single point (8 atoms, 32 k-points): 8 s on 16 vCPUs (AMD EPYC).", "HSE06 DFPT permittivity and Born charges with their ground state (8 atoms, 32 k-points): 59 s on 16 vCPUs (AMD EPYC).", "HSE06 DFPT permittivity and Born charges with their ground state (8 atoms, 128 k-points, 128-point k-mesh for the field's response in a reduced basis, 4×4×4 k-mesh for the exact exchange in that response): 10 min on 32 vCPUs (AMD EPYC).", "Together these used 5.8 vCPU-hours."]}}